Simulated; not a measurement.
{"material": "Si₀.₄₀₆₂₅Ge₀.₅₉₃₇₅/Si₀.₅₃₁₂₅Ge₀.₄₆₈₇₅ on Si₀.₅₆₂₅Ge₀.₄₃₇₅(001)", "family": "junctions of silicon, germanium and tin", "design": {"substrate": "Si0.5625Ge0.4375", "face": "001", "first": "Si0.40625Ge0.59375", "second": "Si0.53125Ge0.46875"}, "junction": "Si₀.₄₀₆₂₅Ge₀.₅₉₃₇₅/Si₀.₅₃₁₂₅Ge₀.₄₆₈₇₅ on Si₀.₅₆₂₅Ge₀.₄₃₇₅(001)", "substrate": "Si0.5625Ge0.4375", "face": "001", "method": "VASP. Each layer is strained to the substrate's lattice and relaxed in r²SCAN+rVV10. Its band edges are HSE06's, plus the shift that spin–orbit coupling gives the valence edge in r²SCAN. A superlattice of the two, relaxed in r²SCAN, lines them up. An alloy's conduction edge is the centre of its lowest unfolded valley. Its valence edge comes from the centre of its cell's three top levels, split again by the standard three-band formula, with its parents' calculated splitting under this strain and the cell's own strength of spin–orbit coupling.", "check_against_measurements": {"summary": "Against 19 measured junctions on (001), the barrier for holes missed by 0.10 eV on average, which passed narrowly. Most were measured by only one laboratory each, 17 have pure silicon as one side, and only three differ in tin, by up to 10%. The four barriers for electrons all join silicon to alloys with at most 35% germanium, so those in germanium-rich or tin alloys are unchecked, as are junctions of germanium with its tin alloys, the (110) face and the gaps.", "properties": {"barrier for holes": {"bar": "met", "least_change_taken_as_resolved": "0.2 eV"}, "barrier for electrons": {"bar": "missed, with only four measured junctions against the six needed, though those were 0.05 eV off on average", "least_change_taken_as_resolved": "0.2 eV"}}}, "limits": "The atoms are at rest and the interfaces abrupt. Each layer is taken as coherent and uniform, whether or not it could be grown so. This method's gaps are mostly too small, by up to about 0.3 eV in cubic III–V compounds, 0.5 in cubic II–VI ones and 0.9 in ZnO, so it can close a narrow gap that is really open. Against the centre of the top levels in cells of 256 atoms, in r²SCAN without spin–orbit coupling, an alloy's valence edge was mostly within 0.04 eV, but up to 0.12 too low in alloys of very unlike anions, whose highest, partly localised level lay up to 0.18 above it. The small cell also mixes the valleys, so the conduction edge can lie 0.3 eV above the cell's lowest level, and is then uncertain by about 0.1.", "definition": "A barrier is the step in energy that a carrier meets in passing from the first layer into the second, as the mean of the superlattice's two interfaces. For electrons it is the second layer's conduction edge less the first's, and for holes the first layer's valence edge less the second's.", "barriers_eV": {"HSE06": {"electrons": -0.074, "holes": 0.121}, "HSE06 with spin–orbit coupling": {"electrons": -0.074, "holes": 0.131}}, "alignment_as_calculated": "of type II, with electrons in the second layer and holes in the first, whose edges lie 0.85 eV apart, though its smaller barrier is near enough to zero for the method's error to change the type", "first_layer": {"material": "Si0.40625Ge0.59375", "cell": "one special quasirandom structure of 32 atoms", "unstrained_a_by_Vegards_law_A": 5.561, "mean_strain_in_plane_percent": -0.61, "strain_along_growth_axis_percent": 0.22, "mean_tensile_stress_in_plane_GPa": -0.8, "mean_bond_lengths_A": {"Ge–Ge": 2.433, "Si–Ge": 2.39, "Si–Si": 2.359}, "band_gap_eV": {"HSE06": 0.991, "HSE06 with spin–orbit coupling": 0.924}, "HSE06_valleys_above_conduction_edge_eV": {"Δ": [0.0, 0.0, 0.05], "X": [0.14, 0.11, 0.14], "L": [0.34, 0.35, 0.36, 0.36], "Γ": [1.27]}, "splitting_of_top_two_valence_bands_from_its_parents_under_this_strain_eV": 0.05, "small_cells_own_highest_level_above_the_valence_edge_eV": 0.003, "structure_before_relaxing": {"cell_A": [[7.816, 0.0, 0.0], [0.0, 7.816, 0.0], [0.0, 0.0, 11.186]], "symbols": ["Si", "Si", "Ge", "Ge", "Ge", "Si", "Si", "Ge", "Ge", "Ge", "Ge", "Ge", "Ge", "Si", "Ge", "Ge", "Si", "Ge", "Si", "Ge", "Ge", "Si", "Ge", "Si", "Si", "Ge", "Ge", "Si", "Ge", "Ge", "Si", "Si"], "positions_A": [[0.0, 0.0, 0.699], [1.954, 0.0, 2.097], [1.954, 1.954, 3.496], [0.0, 1.954, 4.894], [0.0, 0.0, 6.292], [1.954, 0.0, 7.691], [1.954, 1.954, 9.089], [0.0, 1.954, 10.487], [0.0, 3.908, 0.699], [1.954, 3.908, 2.097], [1.954, 5.862, 3.496], [0.0, 5.862, 4.894], [0.0, 3.908, 6.292], [1.954, 3.908, 7.691], [1.954, 5.862, 9.089], [0.0, 5.862, 10.487], [3.908, 0.0, 0.699], [5.862, 0.0, 2.097], [5.862, 1.954, 3.496], [3.908, 1.954, 4.894], [3.908, 0.0, 6.292], [5.862, 0.0, 7.691], [5.862, 1.954, 9.089], [3.908, 1.954, 10.487], [3.908, 3.908, 0.699], [5.862, 3.908, 2.097], [5.862, 5.862, 3.496], [3.908, 5.862, 4.894], [3.908, 3.908, 6.292], [5.862, 3.908, 7.691], [5.862, 5.862, 9.089], [3.908, 5.862, 10.487]]}, "structure_after_relaxing": {"cell_A": [[7.816, 0.0, 0.0], [0.0, 7.816, 0.0], [0.0, 0.0, 11.147]], "symbols": ["Si", "Si", "Ge", "Ge", "Ge", "Si", "Si", "Ge", "Ge", "Ge", "Ge", "Ge", "Ge", "Si", "Ge", "Ge", "Si", "Ge", "Si", "Ge", "Ge", "Si", "Ge", "Si", "Si", "Ge", "Ge", "Si", "Ge", "Ge", "Si", "Si"], "positions_A": [[0.025, -0.0, 0.71], [1.966, -0.007, 2.035], [1.961, 1.92, 3.444], [-0.023, 1.945, 4.861], [-0.004, 0.004, 6.334], [1.97, 0.024, 7.69], [1.99, 1.95, 9.047], [0.035, 1.92, 10.438], [-0.005, 3.909, 0.685], [1.991, 3.917, 2.057], [1.988, 5.898, 3.466], [0.013, 5.87, 4.886], [0.027, 3.903, 6.304], [1.967, 3.883, 7.694], [1.984, 5.865, 9.051], [-0.022, 5.897, 10.443], [3.884, 0.004, 0.665], [5.852, 0.026, 2.058], [5.854, 1.948, 3.471], [3.93, 1.941, 4.866], [3.911, -0.023, 6.298], [5.845, -0.027, 7.697], [5.828, 1.921, 9.075], [3.877, 1.947, 10.46], [3.911, 3.906, 0.639], [5.823, 3.882, 2.08], [5.83, 5.867, 3.496], [3.897, 5.874, 4.888], [3.881, 3.929, 6.268], [5.851, 3.938, 7.702], [5.832, 5.896, 9.08], [3.927, 5.871, 10.465]]}}, "second_layer": {"material": "Si0.53125Ge0.46875", "cell": "one special quasirandom structure of 32 atoms", "unstrained_a_by_Vegards_law_A": 5.534, "mean_strain_in_plane_percent": -0.13, "strain_along_growth_axis_percent": -0.11, "mean_tensile_stress_in_plane_GPa": 0.1, "mean_bond_lengths_A": {"Ge–Ge": 2.436, "Si–Ge": 2.396, "Si–Si": 2.358}, "band_gap_eV": {"HSE06": 1.038, "HSE06 with spin–orbit coupling": 0.981}, "HSE06_valleys_above_conduction_edge_eV": {"Δ": [0.03, 0.03, 0.0], "X": [0.16, 0.16, 0.13], "L": [0.48, 0.51, 0.5, 0.49], "Γ": [1.58]}, "splitting_of_top_two_valence_bands_from_its_parents_under_this_strain_eV": 0.012, "small_cells_own_highest_level_above_the_valence_edge_eV": 0.007, "structure_before_relaxing": {"cell_A": [[7.816, 0.0, 0.0], [0.0, 7.816, 0.0], [0.0, 0.0, 11.081]], "symbols": ["Ge", "Si", "Si", "Ge", "Ge", "Si", "Ge", "Si", "Ge", "Si", "Si", "Si", "Si", "Si", "Ge", "Ge", "Si", "Ge", "Si", "Si", "Si", "Ge", "Ge", "Ge", "Si", "Ge", "Si", "Ge", "Si", "Ge", "Ge", "Si"], "positions_A": [[0.0, 0.0, 0.693], [1.954, 0.0, 2.078], [1.954, 1.954, 3.463], [0.0, 1.954, 4.848], [0.0, 0.0, 6.233], [1.954, 0.0, 7.618], [1.954, 1.954, 9.003], [0.0, 1.954, 10.389], [0.0, 3.908, 0.693], [1.954, 3.908, 2.078], [1.954, 5.862, 3.463], [0.0, 5.862, 4.848], [0.0, 3.908, 6.233], [1.954, 3.908, 7.618], [1.954, 5.862, 9.003], [0.0, 5.862, 10.389], [3.908, 0.0, 0.693], [5.862, 0.0, 2.078], [5.862, 1.954, 3.463], [3.908, 1.954, 4.848], [3.908, 0.0, 6.233], [5.862, 0.0, 7.618], [5.862, 1.954, 9.003], [3.908, 1.954, 10.389], [3.908, 3.908, 0.693], [5.862, 3.908, 2.078], [5.862, 5.862, 3.463], [3.908, 5.862, 4.848], [3.908, 3.908, 6.233], [5.862, 3.908, 7.618], [5.862, 5.862, 9.003], [3.908, 5.862, 10.389]]}, "structure_after_relaxing": {"cell_A": [[7.816, 0.0, 0.0], [0.0, 7.816, 0.0], [0.0, 0.0, 11.056]], "symbols": ["Ge", "Si", "Si", "Ge", "Ge", "Si", "Ge", "Si", "Ge", "Si", "Si", "Si", "Si", "Si", "Ge", "Ge", "Si", "Ge", "Si", "Si", "Si", "Ge", "Ge", "Ge", "Si", "Ge", "Si", "Ge", "Si", "Ge", "Ge", "Si"], "positions_A": [[0.03, 0.03, 0.713], [1.98, -0.001, 2.104], [1.994, 1.957, 3.434], [0.015, 1.98, 4.803], [0.031, -0.03, 6.197], [1.983, 0.001, 7.575], [1.936, 1.958, 8.948], [0.017, 1.954, 10.363], [0.031, 3.878, 0.712], [1.984, 3.908, 2.098], [1.939, 5.858, 3.434], [0.015, 5.837, 4.804], [0.03, 3.936, 6.196], [1.959, 3.909, 7.554], [1.997, 5.859, 8.948], [0.016, 5.863, 10.363], [3.878, -0.029, 0.714], [5.835, -0.001, 2.106], [5.824, 1.958, 3.486], [3.893, 1.955, 4.838], [3.879, 0.028, 6.198], [5.832, 0.001, 7.577], [5.88, 1.959, 9.008], [3.89, 1.958, 10.415], [3.878, 3.937, 0.713], [5.831, 3.908, 2.099], [5.879, 5.857, 3.487], [3.893, 5.862, 4.839], [3.879, 3.881, 6.198], [5.859, 3.908, 7.553], [5.82, 5.858, 9.007], [3.89, 5.858, 10.412]]}}, "superlattice_before_relaxing": {"cell_A": [[7.816, 0.0, 0.0], [0.0, 7.816, 0.0], [0.0, 0.0, 33.304]], "symbols": ["Si", "Si", "Ge", "Ge", "Ge", "Si", "Si", "Ge", "Ge", "Ge", "Ge", "Ge", "Ge", "Si", "Ge", "Ge", "Si", "Ge", "Si", "Ge", "Ge", "Si", "Ge", "Si", "Si", "Ge", "Ge", "Si", "Ge", "Ge", "Si", "Si", "Si", "Si", "Ge", "Ge", "Ge", "Ge", "Ge", "Ge", "Si", "Ge", "Si", "Ge", "Si", "Ge", "Ge", "Si", "Ge", "Si", "Si", "Ge", "Ge", "Si", "Ge", "Si", "Ge", "Si", "Si", "Si", "Si", "Si", "Ge", "Ge", "Si", "Ge", "Si", "Si", "Si", "Ge", "Ge", "Ge", "Si", "Ge", "Si", "Ge", "Si", "Ge", "Ge", "Si", "Ge", "Si", "Si", "Ge", "Ge", "Si", "Si", "Si", "Si", "Ge", "Si", "Si", "Si", "Ge", "Si", "Ge"], "positions_A": [[0.025, 7.816, 0.71], [1.966, 7.809, 2.035], [1.961, 1.92, 3.444], [7.793, 1.945, 4.861], [7.813, 0.004, 6.334], [1.97, 0.024, 7.69], [1.99, 1.95, 9.047], [0.035, 1.92, 10.438], [7.811, 3.909, 0.685], [1.991, 3.917, 2.057], [1.988, 5.898, 3.466], [0.013, 5.87, 4.886], [0.027, 3.903, 6.304], [1.967, 3.883, 7.694], [1.984, 5.865, 9.051], [7.794, 5.897, 10.443], [3.884, 0.004, 0.665], [5.852, 0.026, 2.058], [5.854, 1.948, 3.471], [3.93, 1.941, 4.866], [3.911, 7.793, 6.298], [5.845, 7.789, 7.697], [5.828, 1.921, 9.075], [3.877, 1.947, 10.46], [3.911, 3.906, 0.639], [5.823, 3.882, 2.08], [5.83, 5.867, 3.496], [3.897, 5.874, 4.888], [3.881, 3.929, 6.268], [5.851, 3.938, 7.702], [5.832, 5.896, 9.08], [3.927, 5.871, 10.465], [0.025, 7.816, 11.857], [1.966, 7.809, 13.182], [1.961, 1.92, 14.59], [7.793, 1.945, 16.008], [7.811, 3.909, 11.831], [1.991, 3.917, 13.204], [1.988, 5.898, 14.613], [0.013, 5.87, 16.032], [3.884, 0.004, 11.812], [5.852, 0.026, 13.204], [5.854, 1.948, 14.618], [3.93, 1.941, 16.013], [3.911, 3.906, 11.786], [5.823, 3.882, 13.227], [5.83, 5.867, 14.643], [3.897, 5.874, 16.035], [0.03, 0.03, 17.433], [1.98, 7.815, 18.824], [1.994, 1.957, 20.154], [0.015, 1.98, 21.524], [0.031, 7.787, 22.917], [1.983, 0.001, 24.296], [1.936, 1.958, 25.669], [0.017, 1.954, 27.084], [0.031, 3.878, 17.433], [1.984, 3.908, 18.818], [1.939, 5.858, 20.155], [0.015, 5.837, 21.525], [0.03, 3.936, 22.917], [1.959, 3.909, 24.274], [1.997, 5.859, 25.668], [0.016, 5.863, 27.083], [3.878, 7.788, 17.434], [5.835, 7.815, 18.826], [5.824, 1.958, 20.206], [3.893, 1.955, 21.558], [3.879, 0.028, 22.919], [5.832, 0.001, 24.297], [5.88, 1.959, 25.728], [3.89, 1.958, 27.135], [3.878, 3.937, 17.433], [5.831, 3.908, 18.82], [5.879, 5.857, 20.207], [3.893, 5.862, 21.559], [3.879, 3.881, 22.918], [5.859, 3.908, 24.274], [5.82, 5.858, 25.727], [3.89, 5.858, 27.132], [0.03, 0.03, 28.489], [1.98, 7.815, 29.88], [1.994, 1.957, 31.21], [0.015, 1.98, 32.58], [0.031, 3.878, 28.488], [1.984, 3.908, 29.874], [1.939, 5.858, 31.21], [0.015, 5.837, 32.581], [3.878, 7.788, 28.49], [5.835, 7.815, 29.882], [5.824, 1.958, 31.262], [3.893, 1.955, 32.614], [3.878, 3.937, 28.489], [5.831, 3.908, 29.876], [5.879, 5.857, 31.263], [3.893, 5.862, 32.615]]}, "superlattice_after_relaxing": {"cell_A": [[7.816, 0.0, 0.0], [0.0, 7.816, 0.0], [0.0, 0.0, 33.304]], "symbols": ["Si", "Si", "Ge", "Ge", "Ge", "Si", "Si", "Ge", "Ge", "Ge", "Ge", "Ge", "Ge", "Si", "Ge", "Ge", "Si", "Ge", "Si", "Ge", "Ge", "Si", "Ge", "Si", "Si", "Ge", "Ge", "Si", "Ge", "Ge", "Si", "Si", "Si", "Si", "Ge", "Ge", "Ge", "Ge", "Ge", "Ge", "Si", "Ge", "Si", "Ge", "Si", "Ge", "Ge", "Si", "Ge", "Si", "Si", "Ge", "Ge", "Si", "Ge", "Si", "Ge", "Si", "Si", "Si", "Si", "Si", "Ge", "Ge", "Si", "Ge", "Si", "Si", "Si", "Ge", "Ge", "Ge", "Si", "Ge", "Si", "Ge", "Si", "Ge", "Ge", "Si", "Ge", "Si", "Si", "Ge", "Ge", "Si", "Si", "Si", "Si", "Ge", "Si", "Si", "Si", "Ge", "Si", "Ge"], "positions_A": [[0.023, 7.792, 0.672], [1.955, 7.813, 2.024], [1.948, 1.915, 3.444], [7.791, 1.943, 4.87], [7.813, 0.001, 6.338], [1.971, 0.024, 7.692], [1.989, 1.949, 9.05], [0.035, 1.92, 10.446], [7.816, 3.934, 0.652], [1.981, 3.909, 2.056], [1.987, 5.9, 3.457], [0.015, 5.87, 4.885], [0.028, 3.903, 6.306], [1.968, 3.881, 7.696], [1.984, 5.865, 9.054], [7.792, 5.898, 10.452], [3.887, 0.026, 0.682], [5.864, 0.018, 2.05], [5.868, 1.947, 3.46], [3.934, 1.939, 4.851], [3.911, 7.794, 6.295], [5.845, 7.788, 7.698], [5.829, 1.92, 9.077], [3.877, 1.946, 10.46], [3.909, 3.881, 0.662], [5.836, 3.886, 2.073], [5.831, 5.866, 3.496], [3.894, 5.875, 4.884], [3.88, 3.927, 6.263], [5.85, 3.938, 7.702], [5.832, 5.896, 9.082], [3.929, 5.871, 10.463], [0.025, 7.817, 11.871], [1.974, 7.806, 13.189], [1.977, 1.924, 14.588], [7.8, 1.95, 15.982], [7.808, 3.908, 11.846], [2.002, 3.92, 13.204], [1.999, 5.895, 14.624], [0.008, 5.867, 16.02], [3.883, 0.002, 11.809], [5.843, 0.028, 13.211], [5.835, 1.946, 14.634], [3.92, 1.94, 16.062], [3.913, 3.906, 11.78], [5.811, 3.879, 13.238], [5.817, 5.869, 14.649], [3.899, 5.875, 16.074], [0.019, 0.012, 17.444], [1.98, 7.817, 18.818], [1.995, 1.959, 20.146], [0.016, 1.983, 21.518], [0.032, 7.786, 22.91], [1.983, 0.002, 24.293], [1.935, 1.961, 25.666], [0.019, 1.957, 27.085], [0.025, 3.897, 17.434], [1.989, 3.907, 18.803], [1.943, 5.856, 20.145], [0.019, 5.834, 21.518], [0.032, 3.937, 22.911], [1.958, 3.908, 24.27], [1.996, 5.857, 25.664], [0.017, 5.862, 27.083], [3.889, 7.79, 17.443], [5.834, 7.812, 18.843], [5.824, 1.962, 20.206], [3.892, 1.957, 21.553], [3.877, 0.03, 22.915], [5.832, 0.002, 24.294], [5.882, 1.962, 25.727], [3.889, 1.964, 27.134], [3.883, 3.934, 17.409], [5.825, 3.912, 18.817], [5.874, 5.854, 20.214], [3.89, 5.861, 21.561], [3.877, 3.879, 22.916], [5.86, 3.909, 24.268], [5.82, 5.856, 25.725], [3.888, 5.853, 27.131], [0.035, 0.031, 28.487], [1.987, 7.815, 29.877], [1.998, 1.949, 31.215], [0.011, 1.921, 32.573], [0.033, 3.879, 28.494], [1.979, 3.911, 29.892], [1.94, 5.869, 31.223], [0.006, 5.895, 32.583], [3.875, 7.788, 28.477], [5.829, 7.817, 29.862], [5.822, 1.943, 31.257], [3.9, 1.948, 32.617], [3.877, 3.938, 28.503], [5.837, 3.909, 29.888], [5.88, 5.875, 31.255], [3.905, 5.867, 32.616]]}, "run_times": ["r²SCAN+rVV10 relaxation of a strained layer in VASP, 2 runs (32 atoms): 1,086 to 1,331 s each on 16 vCPUs (AMD EPYC).", "r²SCAN and HSE06 levels of a strained layer in VASP, 2 runs (32 atoms): 1,111 to 1,578 s each on 16 vCPUs (AMD EPYC).", "r²SCAN levels of a strained layer, without and with spin–orbit coupling, in VASP, 2 runs (32 atoms): 662 to 901 s each on 16 vCPUs (AMD EPYC).", "r²SCAN relaxation of the superlattice in VASP (96 atoms): 1,137 s on 60 vCPUs (AMD EPYC)."]}